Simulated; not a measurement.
{"formula": "BaZn2(AsO4)2", "space_group": "P2_1/c", "property": "point defect", "of": {"defect": "Cr on Zn's site", "site": ["Zn", "4e", 0.0804, 0.6857, 0.0568]}, "method": {"name": "r²SCAN supercell at one k-point, searched from several starting structures in PBEsol, relaxed in VASP, given its energies by single points in our DFT code, corrected for its size, and set against HSE06's band edges", "program": "VASP 6.6.1 for the supercells' structures, with our DFT code for their energies, our DFT code for the band edges and the permittivity, and pydefect 0.10.1 for the correction", "known_error": "Twenty-nine levels of Ti to Cu, nearly all in tetrahedral semiconductors, were 0.2 eV from measured ones on average, but both in gaps of over 3.5 eV were 0.8 too high; formation energies were 0.5 eV off for Schottky and Frenkel pairs, nearly all in halides, and a like calculation of neutral oxygen vacancies was 0.8 eV off. All those tests but the oxygen vacancies' had VASP's energies for the supercells, and not our DFT code's. The cells weren't relaxed again in our DFT code, which would usually change the energies only slightly. A capture's relaxation and emission peak are more sensitive to that."}, "notes": ["Charges from +4 to −2 were calculated, in a supercell of 104 atoms whose images lie 12.7 Å apart. There, at one mean-value k-point, away from Γ, VASP relaxed 45 defect structures with PBEsol, and then, with r²SCAN, the best at each charge that the defect held. A relaxation stops, often at its first step in the second functional, once it is predicted to gain under 4 meV more in the first or 8 meV in the second, and that gain is counted. One that runs out of steps may have up to 50 meV left. The size correction (after Kumagai and Oba) uses a static permittivity of 7.2 to 7.5 by axis.", "The remaining notes are on the crystal's structure and ground state.", "The gap in r²SCAN is typically 20 to 30% too narrow, by our tests."], "caution": "Some of these results are doubtful; see the notes after them.", "structure": {"cell": {"a": 8.831, "b": 10.027, "c": 9.405, "beta": 91.41}, "sites": [["Ba", "4e", 0.2491, 0.0855, 0.1097], ["Zn", "4e", 0.0804, 0.6857, 0.0568], ["Zn", "4e", 0.4291, 0.0758, 0.7194], ["As", "4e", 0.0598, 0.0861, 0.7431], ["As", "4e", 0.4476, 0.7007, 0.067], ["O", "4e", 0.0093, 0.0638, 0.3076], ["O", "4e", 0.06, 0.1958, 0.6081], ["O", "4e", 0.0547, 0.6308, 0.6226], ["O", "4e", 0.2364, 0.08, 0.8174], ["O", "4e", 0.282, 0.6424, 0.0018], ["O", "4e", 0.4195, 0.1942, 0.5594], ["O", "4e", 0.4383, 0.6381, 0.6206], ["O", "4e", 0.4903, 0.1032, 0.2959]], "relaxed_in": "r²SCAN", "starting_structure": "a measured one from the Crystallography Open Database"}, "values": {"host_band_gap_eV": 5.2, "stable_charges": [3, 2, 1, 0, -1, -2], "further_charges_may_be_stable": true, "transition_levels": [{"charges": "+3/+2", "above_valence_band_eV": 0.11, "below_conduction_band_eV": 5.08}, {"charges": "+2/+1", "above_valence_band_eV": 2.04, "below_conduction_band_eV": 3.15}, {"charges": "+1/0", "above_valence_band_eV": 3.56, "below_conduction_band_eV": 1.64}, {"charges": "0/-1", "above_valence_band_eV": 4.21, "below_conduction_band_eV": 0.99}, {"charges": "-1/-2", "above_valence_band_eV": 4.48, "below_conduction_band_eV": 0.71}], "formation_energy_with_fermi_level_at_valence_band_top_eV": {"+4": -2.87, "+3": -3.35, "+2": -3.24, "+1": -1.2, "0": 2.36, "-1": 6.57, "-2": 11.05}, "formation_energy_with_fermi_level_in_mid_gap_eV": 1.4, "growth_for_these_energies": {"favours_the_defect": "most", "chemical_potentials_from_elements_at_0_K_eV": {"Cr": -3.72, "Zn": -1.97}, "in_equilibrium_with": ["solid BaZnAs₂O₇ from the Materials Project", "solid As₂O₃ from the Materials Project", "solid Ba₂As₂O₇ from the Materials Project", "solid ZnCr₂O₄ from the Materials Project"]}, "unpaired_electrons": {"+3": 1, "+2": 2, "+1": 3, "0": 4, "-1": 1, "-2": 2}, "capture_of_a_carrier": {"charge_before": 2, "captures": "electron", "zero_phonon_line_eV": 3.15, "relaxation_energy_eV": 1.32, "mean_phonon_energy_meV": 84, "huang_rhys_factor": null, "classical_barrier_to_nonradiative_capture_eV": 0.64, "emission_peak_if_radiative_eV": 1.83, "emission_width_at_300_K_eV": 0.81}}, "ground_state": {"method": "r²SCAN", "program": "our DFT code", "energy_above_hull_meV_per_atom": 0, "magnetic_order": "none"}, "notes_on_the_results": {"notes": ["Aligned by the mean electrostatic potential, HSE06's valence-band top lies 0.90 eV below r²SCAN's, and its conduction-band bottom 0.44 eV above r²SCAN's, whose gap is 3.86 eV with the supercell's settings. Unless it is said below, a deep level stays put while those edges move, so its depth changes by that edge's shift.", "The formation energies and levels are from single points in our DFT code with r²SCAN, at the same k-point, on the structures that VASP relaxed: the perfect cell's and the defect's at charges of +4, +3, +2, +1, 0, −1 and −2. The elements' energies are our DFT code's too, as the chemical potentials are. The structures, the spins, the orbitals that decide which states count and the relaxation that follows a capture are VASP's. So are r²SCAN's own gap and band edges above, and the energy by which the perfect crystal traps a carrier, which therefore compares only roughly with the energies here.", "At a charge of +3, with one unpaired electron and 86% of the atoms' spin on one Cr, it has 4 O at 1.71 Å, where Zn had 4 O at 1.92 to 1.96 Å. At a charge of +2, with two unpaired electrons and 93% of the atoms' spin on one Cr, it has 4 O at 1.75 to 1.79 Å, where Zn had 4 O at 1.92 to 1.96 Å. At a charge of +1, with three unpaired electrons and 96% of the atoms' spin on one Cr, it has 4 O at 1.86 to 1.90 Å, where Zn had 4 O at 1.92 to 1.96 Å. At a charge of 0, with four unpaired electrons and 97% of the atoms' spin on one Cr, it has 4 O at 1.98 to 2.03 Å, where Zn had 4 O at 1.92 to 1.96 Å. At a charge of −1, with one unpaired electron and 89% of the atoms' spin on one Cr, it has 4 O at 1.61 to 2.00 Å, where Zn had 4 O at 1.92 to 1.96 Å, and lies 1.2 Å off the site, and 2 O atoms have moved 2.3 to 2.5 Å off their sites.", "At a charge of +2 the defect can capture an electron from the conduction-band bottom, which frees 3.15 eV. The atoms then move, by 4.1 amu^½ Å in mass-weighted distance, and give 1.32 eV to phonons, so the emission peaks at 1.83 eV. Of that relaxation, 0.34 eV is the correction for the cell's size, mostly for the ions' polarisation beyond it. The motion and its forces are only those within the cell. By the forces that set off that motion, the phonons' mean energy is 84 meV, and so the Huang–Rhys factor is 16. That makes the band 0.78 eV wide at half its height in the cold, and 0.81 eV at 300 K. The two states' parabolas cross 0.64 eV up, which is the classical barrier to capture without light. Any error in HSE06's gap passes into these energies. Stiff modes rule the phonons' mean energy, and far softer ones the atoms' motion, so that Huang–Rhys factor can't be trusted. This isn't the light of a transition within Cr's own d or f shells, which wasn't calculated. The electron is taken from its band's edge, though by this method it first traps itself in this crystal, by 0.52 eV, which would lower the zero-phonon line by as much. In our tests in GaN, this method's emission peaks were 0.15 to 0.9 eV too low.", "At a charge of +4 and +2 at least one starting structure didn't settle, or rearranged the whole cell, and is left out. It didn't settle on every site, so a lower one may have been missed. Where Cr has a partly filled d or f shell, its levels are less sure, since r²SCAN misplaces such a shell. At a charge of +4 a state with two unpaired electrons lay lowest in PBEsol, but had some of its charge in a band. So the one that was kept, with no unpaired electrons, may be an excited state, and that charge more stable than it seems. That near the valence-band top, and at so high a charge, (+3/+2) may not lie in the gap at all, given the error of the correction for the cell's size.", "O₂ is taken as no richer than at 1000 K and 1 bar, and all else is at 0 K. With the Fermi level less than 1.62 eV above the valence-band top its energy is below zero, so it would form until it had pushed the Fermi level back.", "At a charge of +4, where it isn't stable, the last carriers may be the band's own, which only so small a cell holds near the defect. The size correction reaches 3.6 eV, so the energy at a charge of +4 and +3 is less sure. The level (+3/+2) lies inside r²SCAN's own valence band, and would leave the gap if it moved with that edge to HSE06's. By this method, the last hole at a charge of +3 is bound hardly more deeply, if at all, than one that traps itself in the perfect crystal, which gains 0.83 eV with its self-interaction avoided. So it may belong or pass to the host, and that charge may not be stable. Its structure at a charge of −2 isn't described here, and may differ by bonds that are broken or made. Only the nearest neighbours are listed, so longer bonds may be left out. HSE06 often makes so wide a gap too narrow, by a few tenths of an eV or, in the widest, by over 2 eV, so levels may lie further from one edge or both than is given, and one just inside the true gap may be missed. The edges' error also passes into the formation energies of charged states, and of those with a shallow or localised carrier."]}, "run_times": {"this_property": ["Our DFT code, r²SCAN single point (52 atoms, 16 k-points): 13 s on 16 vCPUs (AMD EPYC).", "Our DFT code, HSE06 single point (52 atoms, 8 k-points): 4.2 min on 32 vCPUs (AMD EPYC).", "Our DFT code, r²SCAN single point with band energies (52 atoms, 24 k-points, bands at 4 k-points): 19 s on 16 vCPUs (AMD EPYC).", "Our DFT code, r²SCAN DFPT Γ-point phonons, permittivity and Born charges with their ground state (52 atoms, 16 k-points, further k-points of its own for the field's response): 4.8 min on 16 vCPUs (AMD EPYC).", "pydefect, finite-size charge corrections, 42 runs: 1 to 6 s each on 4 vCPUs, summing to 99 s.", "Our DFT code, r²SCAN single point, 8 runs (104 atoms, 1 k-point): from 56 s to 6.7 min (spin-polarised, charged cell) on 4 vCPUs (Intel Xeon), summing to 34 min.", "Its runs, timed or not, include those on the perfect crystal, and any on an element, but not those behind its hull of competing phases."]}}